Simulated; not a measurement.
{"material": "amorphous La₆₀Ga₄₀ oxide", "nominal_atomic_percent": {"Ga": 16.0, "La": 24.0, "O": 60.0}, "how_its_cells_were_made": "The learned potential PET-MAD-S 1.6 cooled 6 melts of about 100 atoms (starting temperature 3300 to 3900 K) at 72 to 85 K/ps, with its pressure corrected to DFT's, to 45% of their starting temperature, and then to 300 K in a few ps. VASP, in r²SCAN+rVV10 without spin, then relaxed each glass's atoms and volume at 0 K. Springs kept the hot anions from pairing. So fast a quench leaves more disorder than a real glass has, and the composition may really crystallise or unmix.", "cell": "Number 6 of 6. One cell's values scatter about the glass's.", "atoms_in_the_cell": {"Ga": 16, "La": 24, "O": 60}, "structure": {"method": "A learned potential's quench, last relaxed in r²SCAN+rVV10 by our DFT code.", "cubic_cell_side_angstrom": 11.521, "positions_angstrom": {"Ga": [[10.68, 9.44, 3.83], [6.12, 5.1, 9.64], [6.6, 4.68, 2.95], [0.7, 6.11, 5.22], [1.15, 8.85, 5.93], [0.74, 11.23, 1.27], [4.68, 2.27, 9.42], [8.15, 2.49, 6.41], [3.08, 8.64, 11.08], [9.05, 3.37, 8.98], [1.46, 0.24, 4.37], [10.27, 7.44, 7.07], [3.35, 1.54, 0.77], [0.15, 4.64, 1.36], [9.27, 0.61, 10.96], [1.99, 1.41, 7.49]], "La": [[6.23, 7.28, 1.14], [10.14, 11.48, 6.58], [7.34, 3.03, 0.36], [6.07, 10.91, 11.18], [9.48, 6.21, 10.71], [4.0, 6.72, 4.28], [3.69, 4.17, 6.98], [1.07, 7.71, 1.69], [7.67, 8.91, 8.75], [9.09, 9.55, 1.0], [3.43, 4.75, 0.65], [4.32, 7.86, 7.89], [4.43, 9.95, 2.75], [1.22, 6.15, 9.43], [0.51, 9.85, 9.69], [7.49, 9.22, 4.66], [7.24, 6.08, 6.65], [9.64, 1.52, 3.01], [5.82, 11.34, 6.94], [1.83, 3.29, 3.76], [9.41, 5.99, 3.46], [11.04, 3.68, 6.75], [0.57, 2.38, 10.21], [5.14, 1.67, 3.84]], "O": [[9.49, 10.81, 4.3], [8.59, 4.13, 7.16], [5.63, 10.06, 8.94], [2.49, 8.7, 9.33], [2.91, 8.24, 2.9], [11.31, 9.01, 7.28], [0.15, 6.2, 7.02], [8.36, 0.81, 1.05], [9.1, 7.35, 5.65], [11.28, 7.82, 10.52], [1.79, 9.77, 0.36], [0.74, 0.43, 8.44], [6.95, 9.71, 1.59], [4.67, 0.41, 1.29], [1.17, 1.51, 5.77], [6.86, 2.87, 2.66], [3.39, 2.81, 2.1], [4.96, 5.41, 2.52], [1.63, 5.22, 2.36], [3.43, 2.63, 10.73], [1.54, 3.16, 8.03], [3.18, 5.88, 8.61], [10.7, 4.29, 9.07], [11.38, 9.79, 2.16], [0.5, 10.33, 5.03], [2.84, 8.38, 6.1], [4.71, 8.96, 0.23], [0.31, 7.79, 4.51], [7.89, 4.44, 9.96], [7.41, 5.21, 4.48], [7.8, 5.41, 1.66], [1.66, 1.03, 0.37], [8.13, 10.59, 6.97], [9.58, 2.09, 5.28], [2.57, 6.91, 0.01], [2.26, 5.23, 5.25], [8.05, 7.88, 11.21], [1.01, 4.41, 11.25], [5.82, 10.92, 4.61], [6.26, 6.75, 8.91], [10.66, 6.19, 1.34], [10.63, 3.33, 2.04], [9.17, 7.09, 8.46], [6.52, 1.89, 6.03], [5.6, 5.01, 11.37], [5.39, 3.77, 8.6], [3.73, 2.97, 4.95], [4.93, 6.0, 6.3], [3.16, 0.13, 3.87], [8.45, 10.66, 10.26], [3.83, 1.37, 7.93], [9.33, 8.33, 3.06], [0.48, 0.84, 2.91], [9.54, 2.36, 10.58], [9.23, 1.8, 7.9], [6.12, 1.62, 10.35], [11.11, 4.76, 4.64], [5.81, 8.03, 3.43], [10.89, 11.31, 11.41], [6.4, 8.46, 6.64]]}}, "density": {"method": "The volume that VASP's r²SCAN+rVV10 gave after the learned potential's quench.", "known_error": "It was 4% from the measured density (root mean square) in 45 oxide glasses and dense films.", "g_per_cm3": 5.87}, "thermal_conductivity": {"method": "Calculated by the harmonic theory of Allen and Feldman, in r²SCAN+rVV10 without spin, by our plane-wave PAW DFT code. That relaxed the cell's atoms again at its volume, to 0.003 eV/Å, and found its force constants by perturbation theory, at 500 eV and Γ. They were interpolated to 4×4×4 wavevectors, with the long-ranged forces of the Born charges. A mode's diffusivity sums its couplings to the others by the heat flux, and we gave that sum's delta function a Gaussian's standard deviation of 0.86 meV, which is four spacings of the lower half of the modes. The modes have Bose–Einstein statistics, and the structure is frozen at every temperature. Anharmonicity, the long free paths of sound waves, any electrons' heat and a film's interfaces are left out.", "known_error": "It usually reads low, and it failed its check on films. For about 55 bulk oxide glasses at room temperature, it gave a median 0.8 of the measured value, and 0.65 to 1.1 for eight in ten. About a quarter of those were measured as diffusivities, which we multiplied by our own heat capacities. For 19 oxide and nitride films the median was 0.8 too, but that range was 0.5 to 1.6, and it predicted the changes between one laboratory's films no better than assuming none. In–Zn and In–Ga–Zn oxides read 0.45 to 0.75, and no oxide of Hf or Zr could be checked. Other temperatures are nearly unchecked, and the cold values can be much lower still, as Si₃N₄'s was at 100 K.", "at_300_k_w_per_m_k": 0.691, "along_x_y_and_z_at_300_k_w_per_m_k": [0.681, 0.686, 0.707], "by_temperature_w_per_m_k": {"100 K": 0.406, "150 K": 0.528, "200 K": 0.606, "250 K": 0.657, "300 K": 0.691, "400 K": 0.732, "500 K": 0.753, "600 K": 0.765}}, "dielectric_response": {"method": "Perturbation theory in r²SCAN+rVV10 by our DFT code, on a shifted 2×2×2 mesh, with the ions' part from the harmonic modes at Γ. One soft mode can dominate that part in a cell.", "known_error": "These weren't themselves checked against measurements. In 356 oxide cells both constants were a median 2% above those of a method in VASP, whose static constant erred by about 25% against measured oxides. That one was 1.6 to 1.8 times too high for five of nine films with much La or Zr, and only 0.4 to 0.6 of the four highest measured constants, those of Nb₂O₅, SrTa₂O₆, LaLuO₃ and a bismuth borate.", "electronic_dielectric_constant": 3.96, "static_dielectric_constant": 19.6, "mean_born_charges_e": {"Ga": 2.77, "La": 4.05, "O": -2.36}}, "run_times": ["r²SCAN+rVV10 relaxation, perturbation theory with a field and Allen–Feldman sums in our DFT code (100 atoms): 787 s on 16 vCPUs (AMD EPYC)."]}